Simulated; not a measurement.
{"pair": "Be–Al", "atomic_numbers": [4, 13], "series": ["Short-range repulsion between Be and another atom", "Short-range repulsion between Al and another atom"], "about": "The energy of two neutral atoms as they're pushed together, over that of the separate atoms in the same method. It sets how an ion scatters and slows in plasma etching, sputtering and implantation. Each value is that of the lowest electronic state found with the nuclei at rest. A real collision can be too fast to stay in that state, and can eject electrons, and in a solid the neighbours change the last few eV.", "method": "All-electron calculations in PySCF, spin-unrestricted, with scalar relativity (spin-free X2C), Gaussian nuclei, density fitting and no spin–orbit coupling. The basis is Dyall's uncontracted all-electron triple-zeta one, to which we added even-tempered diffuse functions, and d and f functions in its gaps. It has no counterpoise correction. Of the functionals, r²SCAN is the main one, and only ωB97M-V has a term for dispersion.", "search": "At each distance r²SCAN searched the spins and the numbers of filled σ, π, δ and φ orbitals, in the like double-zeta basis, with real orbitals and the symmetry C2v. It moved one electron at a time, tried the neighbouring distances' configurations and orbitals, and tried opposite spins on the two atoms. The other methods ranked up to twelve of its configurations within 2 eV of its lowest, in that basis. Its own lowest few and each of theirs were then run in the triple-zeta basis, where each method gives its lowest. They all start from r²SCAN's orbitals, so they can miss a state that it puts higher or lacks, as where Hartree–Fock would part the two spins further, or slide into another of the same symmetry. No solution's stability was tested, so one may be a saddle point, and too high. For each free atom, up to eight within 2 eV were run in every method. A d-block atom was also run from every high-spin filling of its s and d orbitals, and of their hybrids. Under about 100 eV, Hartree–Fock then made a like search of its own for the pair, and gives the lower of its two results. MP2 and CCSD(T) weren't run on that search's states.", "correlated_methods": "CCSD(T) is unrestricted MP2 in the triple-zeta basis, plus the difference between CCSD(T) and MP2 in the double-zeta one, without its highest empty orbitals. For the pair it's the lowest over the configurations that are lowest in r²SCAN, ωB97M-V or MP2. A run with an amplitude over 0.6 has broken down, and isn't counted, for the pair or for an atom. CCSD(T) also needs the same Hartree–Fock determinant in both bases. So under 100 eV it isn't given where a jump in the difference between their MP2 correlation energies suggests otherwise, as at about 0.2% of points. MP2 and CCSD(T) correlate all 17 electrons.", "formulas": "ZBL, Kr–C and Molière aren't calculations of this pair. They're the general screened Coulomb formulas that simulators of sputtering and implantation use, with the last two on Firsov's screening length, as in SDTrimSP's manual (Mutzke et al., report IPP 2019-02).", "numerical_checks": "A sample of 89 pairs was searched again, about twice as widely. Atoms with open d shells are the hardest to search, and there is one such atom in 39 of those pairs, and two in 14. Of the sample's 1845 distances, the second search was over 0.05 eV lower at 5 (at worst by 0.08 eV, for Mg–La at 2.2 Å, or 4% of its energy of 2.11 eV), and the first at 4 (at worst by 0.12 eV, for Br–Zr at 2 Å, or 7.1% of its energy of -1.67 eV). At 24 test geometries of 12 pairs, a much finer grid, exact integrals on the same density, and dropping fewer nearly dependent functions each moved r²SCAN's repulsion by at most 0.004 eV, and at most 0.7%.", "lab_check": "This sort of pair hasn't been checked against measurements, which we have only for pairs of noble gases. Pairs of noble gases missed our check against 26 curves of 14 pairs, which were fitted to the scattering of fast beams between 1954 and 1974, and mostly come from one review (Leonas, Sov. Phys. Usp. 15, 266 (1973)). At the middles of those curves, from 0.4 to 78 eV, r²SCAN's closest approach is off by a mean 5.4% (the mark was 5%, the signed mean is +3.7% and the worst 13%), CCSD(T)'s by 5.4% and the ZBL formula's by 9.7%. In its changes between pairs, of a mean 0.61 Å, r²SCAN is off by 21% (the mark was a third), with the right sign in 219 of the 222 over 0.1 Å.", "free_atoms_in_r²SCAN": {"Be": {"spin": 0, "highest_filled_level_eV": -5.75}, "Al": {"spin": 1, "highest_filled_level_eV": -3.33}}, "energies_eV": [{"distance_Å": 0.05, "r²SCAN": 10731.6, "LDA": 10731.3, "PBE0": 10732.4, "ωB97M-V": 10733.3, "Hartree–Fock": 10735.5, "MP2": 10732.7, "CCSD(T)": 10733.2, "ZBL": 10519.2, "Kr–C": 10961.4, "Molière": 10434.7}, {"distance_Å": 0.07, "r²SCAN": 6873.9, "LDA": 6872.3, "PBE0": 6874.7, "ωB97M-V": 6876.1, "Hartree–Fock": 6878.3, "MP2": 6875.4, "CCSD(T)": 6875.8, "ZBL": 6660.2, "Kr–C": 6997.0, "Molière": 6654.5}, {"distance_Å": 0.1, "r²SCAN": 4113.2, "LDA": 4110.8, "PBE0": 4113.7, "ωB97M-V": 4115.1, "Hartree–Fock": 4117.1, "MP2": 4114.2, "CCSD(T)": 4114.7, "ZBL": 3949.5, "Kr–C": 4185.7, "Molière": 3989.7}, {"distance_Å": 0.125, "r²SCAN": 2895.8, "LDA": 2893.3, "PBE0": 2896.1, "ωB97M-V": 2897.2, "Hartree–Fock": 2899.0, "MP2": 2896.3, "CCSD(T)": 2896.7, "ZBL": 2780.2, "Kr–C": 2965.0, "Molière": 2832.0}, {"distance_Å": 0.15, "r²SCAN": 2134.0, "LDA": 2131.5, "PBE0": 2134.1, "ωB97M-V": 2135.0, "Hartree–Fock": 2136.7, "MP2": 2134.2, "CCSD(T)": 2134.5, "ZBL": 2053.0, "Kr–C": 2203.8, "Molière": 2108.3}, {"distance_Å": 0.2, "r²SCAN": 1283.4, "LDA": 1280.5, "PBE0": 1283.2, "ωB97M-V": 1284.0, "Hartree–Fock": 1285.7, "MP2": 1283.3, "CCSD(T)": 1283.5, "ZBL": 1227.6, "Kr–C": 1338.7, "Molière": 1283.8}, {"distance_Å": 0.25, "r²SCAN": 857.9, "LDA": 854.4, "PBE0": 857.6, "ωB97M-V": 858.3, "Hartree–Fock": 860.5, "MP2": 858.0, "CCSD(T)": 858.2, "ZBL": 794.7, "Kr–C": 883.5, "Molière": 850.9}, {"distance_Å": 0.3, "r²SCAN": 612.7, "LDA": 609.2, "PBE0": 612.9, "ωB97M-V": 613.7, "Hartree–Fock": 617.3, "MP2": 614.3, "CCSD(T)": 614.7, "ZBL": 542.1, "Kr–C": 615.7, "Molière": 598.0}, {"distance_Å": 0.35, "r²SCAN": 446.2, "LDA": 443.3, "PBE0": 446.5, "ωB97M-V": 447.2, "Hartree–Fock": 450.2, "MP2": 447.8, "CCSD(T)": 448.3, "ZBL": 384.1, "Kr–C": 445.8, "Molière": 438.7}, {"distance_Å": 0.4, "r²SCAN": 328.3, "LDA": 325.9, "PBE0": 328.5, "ωB97M-V": 329.2, "Hartree–Fock": 331.3, "MP2": 329.3, "CCSD(T)": 329.8, "ZBL": 280.2, "Kr–C": 332.1, "Molière": 332.6}, {"distance_Å": 0.45, "r²SCAN": 243.8, "LDA": 241.8, "PBE0": 243.9, "ωB97M-V": 244.5, "Hartree–Fock": 246.0, "MP2": 244.4, "CCSD(T)": 244.8, "ZBL": 209.3, "Kr–C": 252.9, "Molière": 258.7}, {"distance_Å": 0.5, "r²SCAN": 183.0, "LDA": 181.3, "PBE0": 183.1, "ωB97M-V": 183.7, "Hartree–Fock": 184.8, "MP2": 183.4, "CCSD(T)": 183.7, "ZBL": 159.4, "Kr–C": 196.0, "Molière": 205.3}, {"distance_Å": 0.6, "r²SCAN": 107.2, "LDA": 105.9, "PBE0": 107.4, "ωB97M-V": 107.9, "Hartree–Fock": 108.5, "MP2": 107.5, "CCSD(T)": 107.8, "ZBL": 96.99, "Kr–C": 122.8, "Molière": 135.3}, {"distance_Å": 0.7, "r²SCAN": 66.6, "LDA": 65.63, "PBE0": 66.89, "ωB97M-V": 67.34, "Hartree–Fock": 67.77, "MP2": 66.91, "CCSD(T)": 67.22, "ZBL": 61.98, "Kr–C": 80.29, "Molière": 93.05}, {"distance_Å": 0.8, "r²SCAN": 43.96, "LDA": 42.95, "PBE0": 44.25, "ωB97M-V": 44.49, "Hartree–Fock": 45.02, "MP2": 44.33, "CCSD(T)": 44.62, "ZBL": 41.12, "Kr–C": 54.31, "Molière": 65.86}, {"distance_Å": 0.9, "r²SCAN": 30.56, "LDA": 29.69, "PBE0": 30.83, "ωB97M-V": 31.07, "Hartree–Fock": 31.56, "MP2": 30.98, "CCSD(T)": 31.26, "ZBL": 28.09, "Kr–C": 37.76, "Molière": 47.57}, {"distance_Å": 1.0, "r²SCAN": 21.99, "LDA": 21.4, "PBE0": 22.33, "ωB97M-V": 22.62, "Hartree–Fock": 22.95, "MP2": 22.44, "CCSD(T)": 22.73, "ZBL": 19.63, "Kr–C": 26.85, "Molière": 34.87}, {"distance_Å": 1.1, "r²SCAN": 16.03, "LDA": 15.65, "PBE0": 16.35, "ωB97M-V": 16.88, "Hartree–Fock": 16.98, "MP2": 16.5, "CCSD(T)": 16.78, "ZBL": 13.99, "Kr–C": 19.45, "Molière": 25.86}, {"distance_Å": 1.2, "r²SCAN": 11.59, "LDA": 11.26, "PBE0": 11.88, "ωB97M-V": 12.43, "Hartree–Fock": 12.55, "MP2": 12.06, "CCSD(T)": 12.35, "ZBL": 10.12, "Kr–C": 14.32, "Molière": 19.35}, {"distance_Å": 1.3, "r²SCAN": 8.18, "LDA": 7.88, "PBE0": 8.441, "ωB97M-V": 9.012, "Hartree–Fock": 9.113, "MP2": 8.651, "CCSD(T)": 8.936, "ZBL": 7.427, "Kr–C": 10.68, "Molière": 14.59}, {"distance_Å": 1.4, "r²SCAN": 5.541, "LDA": 5.287, "PBE0": 5.794, "ωB97M-V": 6.384, "Hartree–Fock": 6.444, "MP2": 6.037, "CCSD(T)": 6.315, "ZBL": 5.514, "Kr–C": 8.051, "Molière": 11.06}, {"distance_Å": 1.5, "r²SCAN": 3.542, "LDA": 3.35, "PBE0": 3.809, "ωB97M-V": 4.417, "Hartree–Fock": 4.42, "MP2": 4.08, "CCSD(T)": 4.352, "ZBL": 4.138, "Kr–C": 6.127, "Molière": 8.435}, {"distance_Å": 1.6, "r²SCAN": 2.084, "LDA": 1.953, "PBE0": 2.37, "ωB97M-V": 2.997, "Hartree–Fock": 2.942, "MP2": 2.667, "CCSD(T)": 2.933, "ZBL": 3.136, "Kr–C": 4.7, "Molière": 6.46}, {"distance_Å": 1.8, "r²SCAN": 0.398, "LDA": 0.355, "PBE0": 0.714, "ωB97M-V": 1.289, "Hartree–Fock": 1.23, "MP2": 1.052, "CCSD(T)": 1.246, "ZBL": 1.85, "Kr–C": 2.819, "Molière": 3.833}, {"distance_Å": 2.0, "r²SCAN": -0.394, "LDA": -0.623, "PBE0": -0.221, "ωB97M-V": 0.159, "Hartree–Fock": 0.308, "MP2": 0.35, "CCSD(T)": 0.135, "ZBL": 1.126, "Kr–C": 1.724, "Molière": 2.303}, {"distance_Å": 2.2, "r²SCAN": -0.848, "LDA": -1.059, "PBE0": -0.678, "ωB97M-V": -0.326, "Hartree–Fock": -0.164, "MP2": -0.083, "CCSD(T)": -0.329, "ZBL": 0.705, "Kr–C": 1.069, "Molière": 1.398}], "closest_approach": {"about": "The turning point of a head-on collision with that energy in the centre-of-mass frame, by interpolating each method's energies.", "values": [{"energy_eV": 1, "distance_Å": {"r²SCAN": 1.71, "LDA": 1.705, "PBE0": 1.756, "ωB97M-V": 1.841, "Hartree–Fock": 1.839, "MP2": 1.811, "CCSD(T)": 1.836, "ZBL": 2.05, "Kr–C": 2.229, "Molière": 2.336}, "formulas'_errors_in_%_of_r²SCAN's_distance": {"ZBL": 19.9, "Kr–C": 30.3, "Molière": 36.6}, "of_the_methods_but_Hartree–Fock": {"spread_in_%_of_r²SCAN's_distance": 8.0, "against_ZBL": "all stop the atoms closer together"}}, {"energy_eV": 3, "distance_Å": {"r²SCAN": 1.533, "LDA": 1.522, "PBE0": 1.552, "ωB97M-V": 1.6, "Hartree–Fock": 1.595, "MP2": 1.573, "CCSD(T)": 1.594, "ZBL": 1.616, "Kr–C": 1.775, "Molière": 1.896}, "formulas'_errors_in_%_of_r²SCAN's_distance": {"ZBL": 5.4, "Kr–C": 15.8, "Molière": 23.6}, "of_the_methods_but_Hartree–Fock": {"spread_in_%_of_r²SCAN's_distance": 5.1, "against_ZBL": "all stop the atoms closer together"}}, {"energy_eV": 10, "distance_Å": {"r²SCAN": 1.244, "LDA": 1.234, "PBE0": 1.251, "ωB97M-V": 1.268, "Hartree–Fock": 1.272, "MP2": 1.257, "CCSD(T)": 1.266, "ZBL": 1.204, "Kr–C": 1.323, "Molière": 1.437}, "formulas'_errors_in_%_of_r²SCAN's_distance": {"ZBL": -3.2, "Kr–C": 6.4, "Molière": 15.6}, "of_the_methods_but_Hartree–Fock": {"spread_in_%_of_r²SCAN's_distance": 2.7, "against_ZBL": "all stop the atoms farther apart"}}, {"energy_eV": 30, "distance_Å": {"r²SCAN": 0.905, "LDA": 0.897, "PBE0": 0.908, "ωB97M-V": 0.91, "Hartree–Fock": 0.915, "MP2": 0.91, "CCSD(T)": 0.912, "ZBL": 0.882, "Kr–C": 0.967, "Molière": 1.05}, "formulas'_errors_in_%_of_r²SCAN's_distance": {"ZBL": -2.6, "Kr–C": 6.8, "Molière": 16.0}, "of_the_methods_but_Hartree–Fock": {"spread_in_%_of_r²SCAN's_distance": 1.7, "against_ZBL": "all stop the atoms farther apart"}}, {"energy_eV": 100, "distance_Å": {"r²SCAN": 0.614, "LDA": 0.612, "PBE0": 0.614, "ωB97M-V": 0.615, "Hartree–Fock": 0.617, "MP2": 0.614, "CCSD(T)": 0.615, "ZBL": 0.594, "Kr–C": 0.647, "Molière": 0.68}, "formulas'_errors_in_%_of_r²SCAN's_distance": {"ZBL": -3.3, "Kr–C": 5.4, "Molière": 10.8}, "of_the_methods_but_Hartree–Fock": {"spread_in_%_of_r²SCAN's_distance": 0.6, "against_ZBL": "all stop the atoms farther apart"}}, {"energy_eV": 300, "distance_Å": {"r²SCAN": 0.415, "LDA": 0.4137, "PBE0": 0.4151, "ωB97M-V": 0.4154, "Hartree–Fock": 0.4165, "MP2": 0.4155, "CCSD(T)": 0.4157, "ZBL": 0.3888, "Kr–C": 0.4182, "Molière": 0.42}, "formulas'_errors_in_%_of_r²SCAN's_distance": {"ZBL": -6.3, "Kr–C": 0.8, "Molière": 1.2}, "of_the_methods_but_Hartree–Fock": {"spread_in_%_of_r²SCAN's_distance": 0.5, "against_ZBL": "all stop the atoms farther apart"}}, {"energy_eV": 1000, "distance_Å": {"r²SCAN": 0.2298, "LDA": 0.2294, "PBE0": 0.2297, "ωB97M-V": 0.2298, "Hartree–Fock": 0.2301, "MP2": 0.2298, "CCSD(T)": 0.2298, "ZBL": 0.2227, "Kr–C": 0.2343, "Molière": 0.2294}, "formulas'_errors_in_%_of_r²SCAN's_distance": {"ZBL": -3.1, "Kr–C": 2.0, "Molière": -0.2}, "of_the_methods_but_Hartree–Fock": {"spread_in_%_of_r²SCAN's_distance": 0.2, "against_ZBL": "all stop the atoms farther apart"}}, {"energy_eV": 3000, "distance_Å": {"r²SCAN": 0.1223, "LDA": 0.1222, "PBE0": 0.1223, "ωB97M-V": 0.1223, "Hartree–Fock": 0.1224, "MP2": 0.1223, "CCSD(T)": 0.1223, "ZBL": 0.1192, "Kr–C": 0.1241, "Molière": 0.1205}, "formulas'_errors_in_%_of_r²SCAN's_distance": {"ZBL": -2.5, "Kr–C": 1.5, "Molière": -1.5}, "of_the_methods_but_Hartree–Fock": {"spread_in_%_of_r²SCAN's_distance": 0.1, "against_ZBL": "all stop the atoms farther apart"}}]}, "momentum_transfer_cross_section": {"about": "The classical scattering integral of 1 − cos θ over the impact area, at that energy in the centre-of-mass frame, by our own quadrature. A calculated curve counts only where it's positive, so the pair's attraction is left out. The nuclear stopping is the energy that the moving atom loses to one at rest, integrated over the impact area, and so is that area times half its loss in a head-on collision. It's for the elements' mean masses, and leaves out electronic stopping.", "values": [{"energy_eV": 100, "area_Å²": {"r²SCAN": 1.54, "LDA": 1.53, "PBE0": 1.55, "ωB97M-V": 1.55, "Hartree–Fock": 1.56, "MP2": 1.55, "CCSD(T)": 1.55, "ZBL": 1.45, "Kr–C": 1.74, "Molière": 1.99}, "formulas'_errors_in_%_of_r²SCAN's_area": {"ZBL": -6.0, "Kr–C": 12.4, "Molière": 28.8}, "nuclear_stopping": {"Be on Al": {"energy_in_the_laboratory_eV": 133, "eV_Å²": {"r²SCAN": 77.3, "ZBL": 72.7}}, "Al on Be": {"energy_in_the_laboratory_eV": 399, "eV_Å²": {"r²SCAN": 231.0, "ZBL": 218.0}}}}, {"energy_eV": 300, "area_Å²": {"r²SCAN": 0.732, "LDA": 0.727, "PBE0": 0.732, "ωB97M-V": 0.734, "Hartree–Fock": 0.737, "MP2": 0.733, "CCSD(T)": 0.734, "ZBL": 0.66, "Kr–C": 0.776, "Molière": 0.821}, "formulas'_errors_in_%_of_r²SCAN's_area": {"ZBL": -9.8, "Kr–C": 6.0, "Molière": 12.1}, "nuclear_stopping": {"Be on Al": {"energy_in_the_laboratory_eV": 400, "eV_Å²": {"r²SCAN": 110.0, "ZBL": 99.2}}, "Al on Be": {"energy_in_the_laboratory_eV": 1198, "eV_Å²": {"r²SCAN": 329.0, "ZBL": 297.0}}}}, {"energy_eV": 1000, "area_Å²": {"r²SCAN": 0.266, "LDA": 0.265, "PBE0": 0.266, "ωB97M-V": 0.267, "Hartree–Fock": 0.268, "MP2": 0.267, "CCSD(T)": 0.267, "ZBL": 0.239, "Kr–C": 0.27, "Molière": 0.266}, "formulas'_errors_in_%_of_r²SCAN's_area": {"ZBL": -10.3, "Kr–C": 1.5, "Molière": -0.3}, "nuclear_stopping": {"Be on Al": {"energy_in_the_laboratory_eV": 1334, "eV_Å²": {"r²SCAN": 133.0, "ZBL": 120.0}}, "Al on Be": {"energy_in_the_laboratory_eV": 3994, "eV_Å²": {"r²SCAN": 399.0, "ZBL": 358.0}}}}, {"energy_eV": 3000, "area_Å²": {"r²SCAN": 0.0832, "LDA": 0.083, "PBE0": 0.0832, "ωB97M-V": 0.0832, "Hartree–Fock": 0.0834, "MP2": 0.0832, "CCSD(T)": 0.0832, "ZBL": 0.0783, "Kr–C": 0.086, "Molière": 0.0821}, "formulas'_errors_in_%_of_r²SCAN's_area": {"ZBL": -5.9, "Kr–C": 3.4, "Molière": -1.2}, "nuclear_stopping": {"Be on Al": {"energy_in_the_laboratory_eV": 4002, "eV_Å²": {"r²SCAN": 125.0, "ZBL": 118.0}}, "Al on Be": {"energy_in_the_laboratory_eV": 11982, "eV_Å²": {"r²SCAN": 374.0, "ZBL": 352.0}}}}]}, "electronic_states": {"about": "In r²SCAN. The screening is the energy as a share of the bare nuclei's repulsion. The spin is the excess of electrons with one spin over those with the other, or 2S. Where S² is well over S(S + 1), the determinant mixes several spin states, and its spin needn't be the true ground state's. Other methods' spins are given where their lowest configuration's differs. A dipole is positive if the second atom's end is. The next configuration's energy is over the lowest's, and is given only where one that was run lies within 1 eV. It has to differ in its numbers of σ, π, δ or φ electrons, or of doubly filled orbitals.", "values": [{"distance_Å": 0.05, "screening": 0.717, "electrons": "10 σ, 7 π", "spin": 1, "S²": 0.76, "highest_filled_level_eV": -8.13, "dipole_D": -0.45, "starts_tried": 5}, {"distance_Å": 0.07, "screening": 0.643, "electrons": "10 σ, 7 π", "spin": 1, "S²": 0.76, "highest_filled_level_eV": -7.82, "dipole_D": -0.82, "starts_tried": 5}, {"distance_Å": 0.1, "screening": 0.549, "electrons": "10 σ, 7 π", "spin": 1, "S²": 0.76, "highest_filled_level_eV": -7.51, "dipole_D": -1.32, "starts_tried": 5}, {"distance_Å": 0.125, "screening": 0.483, "electrons": "10 σ, 7 π", "spin": 1, "S²": 0.76, "highest_filled_level_eV": -7.37, "dipole_D": -1.62, "starts_tried": 6}, {"distance_Å": 0.15, "screening": 0.428, "electrons": "10 σ, 7 π", "spin": 1, "S²": 0.76, "highest_filled_level_eV": -7.31, "dipole_D": -1.8, "starts_tried": 6}, {"distance_Å": 0.2, "screening": 0.343, "electrons": "10 σ, 7 π", "spin": 1, "S²": 0.76, "highest_filled_level_eV": -7.23, "dipole_D": -1.87, "starts_tried": 6}, {"distance_Å": 0.25, "screening": 0.286, "electrons": "10 σ, 7 π", "spin": 1, "S²": 0.79, "highest_filled_level_eV": -7.0, "dipole_D": -1.39, "starts_tried": 6}, {"distance_Å": 0.3, "screening": 0.245, "electrons": "11 σ, 6 π", "spin": 3, "S²": 3.75, "highest_filled_level_eV": -6.85, "dipole_D": -1.03, "starts_tried": 10}, {"distance_Å": 0.35, "screening": 0.209, "electrons": "11 σ, 6 π", "spin": 3, "S²": 3.75, "highest_filled_level_eV": -6.28, "dipole_D": -0.62, "starts_tried": 10}, {"distance_Å": 0.4, "screening": 0.175, "electrons": "11 σ, 6 π", "spin": 3, "S²": 3.75, "highest_filled_level_eV": -6.26, "dipole_D": -0.35, "starts_tried": 9}, {"distance_Å": 0.45, "screening": 0.147, "electrons": "11 σ, 6 π", "spin": 3, "S²": 3.75, "highest_filled_level_eV": -6.11, "dipole_D": -0.1, "starts_tried": 10}, {"distance_Å": 0.5, "screening": 0.122, "electrons": "11 σ, 6 π", "spin": 3, "S²": 3.75, "highest_filled_level_eV": -5.88, "dipole_D": 0.08, "starts_tried": 10}, {"distance_Å": 0.6, "screening": 0.0859, "electrons": "11 σ, 6 π", "spin": 3, "S²": 3.75, "highest_filled_level_eV": -5.51, "dipole_D": 0.24, "next_configuration_eV": 0.77, "starts_tried": 10}, {"distance_Å": 0.7, "screening": 0.0623, "electrons": "11 σ, 6 π", "spin": 3, "S²": 3.76, "highest_filled_level_eV": -5.29, "dipole_D": 0.28, "spin_in_other_methods": {"LDA": 1, "ωB97M-V": 1}, "next_configuration_eV": 0.29, "starts_tried": 10}, {"distance_Å": 0.8, "screening": 0.047, "electrons": "11 σ, 6 π", "spin": 3, "S²": 3.76, "highest_filled_level_eV": -5.16, "dipole_D": 0.32, "spin_in_other_methods": {"LDA": 1, "PBE0": 1, "ωB97M-V": 1}, "next_configuration_eV": 0.06, "starts_tried": 11}, {"distance_Å": 0.9, "screening": 0.0367, "electrons": "11 σ, 6 π", "spin": 3, "S²": 3.76, "highest_filled_level_eV": -5.09, "dipole_D": 0.41, "spin_in_other_methods": {"LDA": 1, "PBE0": 1, "ωB97M-V": 1}, "next_configuration_eV": 0.04, "starts_tried": 11}, {"distance_Å": 1.0, "screening": 0.0294, "electrons": "11 σ, 6 π", "spin": 3, "S²": 3.76, "highest_filled_level_eV": -5.06, "dipole_D": 0.51, "spin_in_other_methods": {"LDA": 1, "ωB97M-V": 1}, "next_configuration_eV": 0.17, "starts_tried": 11}, {"distance_Å": 1.1, "screening": 0.0235, "electrons": "11 σ, 6 π", "spin": 3, "S²": 3.76, "highest_filled_level_eV": -5.05, "dipole_D": 0.57, "spin_in_other_methods": {"ωB97M-V": 1}, "next_configuration_eV": 0.4, "starts_tried": 10}, {"distance_Å": 1.2, "screening": 0.0186, "electrons": "11 σ, 6 π", "spin": 3, "S²": 3.75, "highest_filled_level_eV": -5.08, "dipole_D": 0.54, "next_configuration_eV": 0.7, "starts_tried": 10}, {"distance_Å": 1.3, "screening": 0.0142, "electrons": "11 σ, 6 π", "spin": 3, "S²": 3.75, "highest_filled_level_eV": -5.16, "dipole_D": 0.42, "starts_tried": 12}, {"distance_Å": 1.4, "screening": 0.0104, "electrons": "11 σ, 6 π", "spin": 3, "S²": 3.75, "highest_filled_level_eV": -5.27, "dipole_D": 0.28, "starts_tried": 12}, {"distance_Å": 1.5, "screening": 0.0071, "electrons": "11 σ, 6 π", "spin": 3, "S²": 3.76, "highest_filled_level_eV": -5.19, "dipole_D": 0.14, "starts_tried": 12}, {"distance_Å": 1.6, "screening": 0.00445, "electrons": "11 σ, 6 π", "spin": 3, "S²": 3.76, "highest_filled_level_eV": -4.95, "dipole_D": 0.03, "starts_tried": 12}, {"distance_Å": 1.8, "screening": 0.000957, "electrons": "11 σ, 6 π", "spin": 3, "S²": 3.77, "highest_filled_level_eV": -4.62, "dipole_D": -0.08, "spin_in_other_methods": {"ωB97M-V": 1, "CCSD(T)": 1}, "next_configuration_eV": 0.34, "starts_tried": 15}, {"distance_Å": 2.0, "screening": -0.00105, "electrons": "12 σ, 5 π", "spin": 1, "S²": 1.11, "highest_filled_level_eV": -4.39, "dipole_D": -0.3, "next_configuration_eV": 0.17, "starts_tried": 13}, {"distance_Å": 2.2, "screening": -0.00249, "electrons": "12 σ, 5 π", "spin": 1, "S²": 1.06, "highest_filled_level_eV": -4.13, "dipole_D": -0.25, "next_configuration_eV": 0.58, "starts_tried": 13}]}, "convergence_with_the_basis": [{"distance_Å": 0.125, "r²SCAN_eV": {"double_zeta": 2901.5, "triple_zeta": 2895.8, "quadruple_zeta": 2895.4}, "triple_over_quadruple_in_%": 0.0}, {"distance_Å": 0.4, "r²SCAN_eV": {"double_zeta": 329.5, "triple_zeta": 328.3, "quadruple_zeta": 328.3}, "triple_over_quadruple_in_%": 0.0}, {"distance_Å": 0.9, "r²SCAN_eV": {"double_zeta": 30.79, "triple_zeta": 30.56, "quadruple_zeta": 30.55}, "triple_over_quadruple_in_%": 0.0}, {"distance_Å": 1.5, "r²SCAN_eV": {"double_zeta": 3.587, "triple_zeta": 3.542, "quadruple_zeta": 3.541}, "triple_over_quadruple_in_%": 0.0}], "against_VASP": {"about": "How close VASP's PAW files can come. These are other runs than those above: r²SCAN without spin and with Fermi smearing of 0.3 eV, for the pair and its atoms, so that both codes treat spin and occupations alike. The values are free energies. VASP had its PBE-made files, a cubic box of 11 Å and the stated cutoff. Its error is against PySCF with all electrons, and includes those of its frozen cores, its overlapping spheres, its cutoff and its box, and that of PySCF's basis. The box's reached 3.5% in tests with Cs, at 3 eV. VASP's error is given as a percentage only where the all-electron repulsion is over 3 eV. A null is a run that didn't converge or finish, as VASP's may not where its spheres overlap far.", "values": [{"distance_Å": 0.45, "all_electrons_eV": 245.1, "VASP_eV": {"Be and Al at 400 eV": 105.1, "Be_sv and Al at 400 eV": 94.44, "Be_sv_GW and Al_sv_GW at 900 eV": null}, "error_in_%": {"Be and Al at 400 eV": -57.1, "Be_sv and Al at 400 eV": -61.5}}, {"distance_Å": 0.5, "all_electrons_eV": 184.2, "VASP_eV": {"Be and Al at 400 eV": 88.19, "Be_sv and Al at 400 eV": 73.72, "Be_sv_GW and Al_sv_GW at 900 eV": null}, "error_in_%": {"Be and Al at 400 eV": -52.1, "Be_sv and Al at 400 eV": -60.0}}, {"distance_Å": 0.6, "all_electrons_eV": 108.0, "VASP_eV": {"Be and Al at 400 eV": 64.52, "Be_sv and Al at 400 eV": 50.72, "Be_sv_GW and Al_sv_GW at 900 eV": null}, "error_in_%": {"Be and Al at 400 eV": -40.3, "Be_sv and Al at 400 eV": -53.0}}, {"distance_Å": 0.7, "all_electrons_eV": 67.11, "VASP_eV": {"Be and Al at 400 eV": 48.71, "Be_sv and Al at 400 eV": 39.39, "Be_sv_GW and Al_sv_GW at 900 eV": null}, "error_in_%": {"Be and Al at 400 eV": -27.4, "Be_sv and Al at 400 eV": -41.3}}, {"distance_Å": 0.8, "all_electrons_eV": 44.29, "VASP_eV": {"Be and Al at 400 eV": 37.13, "Be_sv and Al at 400 eV": 32.31, "Be_sv_GW and Al_sv_GW at 900 eV": 37.91}, "error_in_%": {"Be and Al at 400 eV": -16.2, "Be_sv and Al at 400 eV": -27.0, "Be_sv_GW and Al_sv_GW at 900 eV": -14.4}}, {"distance_Å": 0.9, "all_electrons_eV": 30.87, "VASP_eV": {"Be and Al at 400 eV": 28.46, "Be_sv and Al at 400 eV": 26.7, "Be_sv_GW and Al_sv_GW at 900 eV": 32.77}, "error_in_%": {"Be and Al at 400 eV": -7.8, "Be_sv and Al at 400 eV": -13.5, "Be_sv_GW and Al_sv_GW at 900 eV": 6.2}}, {"distance_Å": 1.0, "all_electrons_eV": 22.41, "VASP_eV": {"Be and Al at 400 eV": 21.8, "Be_sv and Al at 400 eV": 21.46, "Be_sv_GW and Al_sv_GW at 900 eV": 23.48}, "error_in_%": {"Be and Al at 400 eV": -2.7, "Be_sv and Al at 400 eV": -4.2, "Be_sv_GW and Al_sv_GW at 900 eV": 4.8}}, {"distance_Å": 1.1, "all_electrons_eV": 16.63, "VASP_eV": {"Be and Al at 400 eV": 16.58, "Be_sv and Al at 400 eV": 16.67, "Be_sv_GW and Al_sv_GW at 900 eV": 17.03}, "error_in_%": {"Be and Al at 400 eV": -0.3, "Be_sv and Al at 400 eV": 0.2, "Be_sv_GW and Al_sv_GW at 900 eV": 2.4}}, {"distance_Å": 1.2, "all_electrons_eV": 12.39, "VASP_eV": {"Be and Al at 400 eV": 12.46, "Be_sv and Al at 400 eV": 12.56, "Be_sv_GW and Al_sv_GW at 900 eV": 12.52}, "error_in_%": {"Be and Al at 400 eV": 0.5, "Be_sv and Al at 400 eV": 1.3, "Be_sv_GW and Al_sv_GW at 900 eV": 1.1}}, {"distance_Å": 1.3, "all_electrons_eV": 9.123, "VASP_eV": {"Be and Al at 400 eV": 9.176, "Be_sv and Al at 400 eV": 9.198, "Be_sv_GW and Al_sv_GW at 900 eV": 9.155}, "error_in_%": {"Be and Al at 400 eV": 0.6, "Be_sv and Al at 400 eV": 0.8, "Be_sv_GW and Al_sv_GW at 900 eV": 0.4}}, {"distance_Å": 1.4, "all_electrons_eV": 6.541, "VASP_eV": {"Be and Al at 400 eV": 6.565, "Be_sv and Al at 400 eV": 6.56, "Be_sv_GW and Al_sv_GW at 900 eV": 6.549}, "error_in_%": {"Be and Al at 400 eV": 0.4, "Be_sv and Al at 400 eV": 0.3, "Be_sv_GW and Al_sv_GW at 900 eV": 0.1}}, {"distance_Å": 1.5, "all_electrons_eV": 4.5, "VASP_eV": {"Be and Al at 400 eV": 4.508, "Be_sv and Al at 400 eV": 4.502, "Be_sv_GW and Al_sv_GW at 900 eV": 4.503}, "error_in_%": {"Be and Al at 400 eV": 0.2, "Be_sv and Al at 400 eV": 0.0, "Be_sv_GW and Al_sv_GW at 900 eV": 0.1}}, {"distance_Å": 1.6, "all_electrons_eV": 2.913, "VASP_eV": {"Be and Al at 400 eV": 2.914, "Be_sv and Al at 400 eV": 2.917, "Be_sv_GW and Al_sv_GW at 900 eV": 2.914}}]}, "run_times": ["a free atom's levels in PySCF, in r²SCAN and then Hartree–Fock, to choose its frozen core, 2 runs (1 atoms): 2 s each on 16 vCPUs (AMD EPYC).", "all-electron runs of a free atom in PySCF: a search of its configurations in r²SCAN, and then LDA, PBE0, ωB97M-V, Hartree–Fock, MP2 and CCSD(T), 2 runs (1 atoms): 8 to 30 s each on 16 vCPUs (AMD EPYC).", "all-electron runs of the pair at each distance in PySCF: a search of its configurations in r²SCAN, and then LDA, PBE0, ωB97M-V, Hartree–Fock, MP2 and CCSD(T) (2 atoms): 609 s on 16 vCPUs (AMD EPYC).", "a search of the pair's configurations, in all-electron Hartree–Fock in PySCF (2 atoms): 36 s on 16 vCPUs (Intel Xeon).", "all-electron r²SCAN single points without spin in PySCF, of the pair and its atoms (2 atoms): 23 s on 16 vCPUs (AMD EPYC)."]}